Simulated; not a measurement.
{"formula": "InAs", "space_group": "F-43m", "property": "Seebeck coefficient against doping and temperature", "of": {"carriers": "holes"}, "method": {"name": "Boltzmann equation at a constant relaxation time, on r²SCAN's bands with spin–orbit coupling and without rVV10", "program": "The DFT code and BoltzTraP2 26.3.1", "known_error": "In our tests on six undoped semimetals at 300 K, it had the wrong sign in four, and missed the measured coefficients by 9 to 177 μV/K. In our tests on 18 doped crystals with gaps under 1 eV in r²SCAN, it missed 76 measured coefficients by 24 μV/K in the median, and nine in ten by under 100."}, "notes": ["BoltzTraP2 interpolated the bands from 87 k-points that symmetry leaves distinct, and misses further points near the edges by about 4 meV.", "The undoped values hang on the gap, and the coefficient above all on the assumption that electrons and holes have the same relaxation time.", "Each mass is that of one parabolic band with as many holes and the same conductivity or Seebeck coefficient. Those are of the holes alone, and count the undoped crystal's own among them.", "While one sign of carrier conducts, the coefficient depends on how the relaxation time changes with energy, and not on its length. The second set of values has scattering in proportion to the density of states, which in doped crystals missed measurements by more, nearly always falling short, and sometimes had the wrong sign.", "Doping only moves the Fermi level in the static crystal's bands, which is crude at 10²¹ per cm³. Phonon drag and polarons are left out, and whether the crystal can be so doped or so heated isn't calculated."], "caution": "Some of these results are doubtful; see the notes after them.", "values": {"net_doping_per_cm3": [1e+18, 1e+19, 1e+20, 1e+21], "seebeck_coefficient_microvolt_per_K": {"300 K": [68, 240, 102, 41], "600 K": [-46, 208, 183, 78], "900 K": [-58, 93, 236, 111]}, "seebeck_coefficient_with_scattering_by_density_of_states_microvolt_per_K": {"300 K": [-137, -252, 37, 21], "600 K": [-33, -115, -153, 37], "900 K": [-17, -52, -162, 32]}, "conductivity_over_relaxation_time_1e18_per_ohm_m_s": {"300 K": [0.15, 0.59, 5.3, 48], "600 K": [0.67, 0.74, 5.2, 48], "900 K": [1.5, 1.3, 5.2, 48]}, "undoped_seebeck_coefficient_microvolt_per_K": {"300 K": -92, "600 K": -76, "900 K": -70}, "undoped_seebeck_coefficient_with_scattering_by_density_of_states_microvolt_per_K": {"300 K": -55, "600 K": -18, "900 K": -13}, "undoped_conductivity_over_relaxation_time_1e18_per_ohm_m_s": {"300 K": 0.24, "600 K": 0.79, "900 K": 1.6}, "undoped_carriers_of_each_sign_per_cm3": {"300 K": 1.7e+17, "600 K": 1e+18, "900 K": 3e+18}, "fermi_level_below_the_valence_band_top_eV": {"300 K": [-0.07, 0.0, 0.1, 0.36], "600 K": [-0.17, -0.07, 0.07, 0.35], "900 K": [-0.25, -0.16, 0.03, 0.34]}, "conductivity_mass_in_electron_masses": {"300 K": [0.49, 0.49, 0.53, 0.59], "600 K": [0.52, 0.52, 0.54, 0.59], "900 K": [0.55, 0.55, 0.56, 0.59]}, "seebeck_mass_in_electron_masses": {"300 K": [0.68, 0.69, 0.79, 1.4], "600 K": [0.81, 0.82, 0.91, 1.4], "900 K": [0.97, 0.98, 1.0, 1.4]}, "highest_power_factor_over_relaxation_time_1e10_W_per_m_K2_s": {"300 K": 8.1, "600 K": 29, "900 K": 59}, "doping_at_that_power_factor_per_cm3": {"300 K": 1e+21, "600 K": 1e+21, "900 K": 1e+21}, "seebeck_coefficient_at_that_power_factor_microvolt_per_K": {"300 K": 41, "600 K": 78, "900 K": 111}, "with_a_coefficient_of_at_least_100_microvolt_per_K": {"highest_power_factor_over_relaxation_time_1e10_W_per_m_K2_s": {"300 K": 5.5, "600 K": 27}, "doping_at_that_power_factor_per_cm3": {"300 K": 1e+20, "600 K": 5e+20}, "seebeck_coefficient_at_that_power_factor_microvolt_per_K": {"300 K": 102, "600 K": 101}}, "gap_of_these_bands_eV": 0.05}, "structure": {"cell": {"a": 6.083}, "sites": [["In", "4a", 0, 0, 0], ["As", "4c", 0.25, 0.25, 0.25]], "relaxed_in": "r²SCAN+rVV10", "starting_structure": "a measured one from the Crystallography Open Database"}, "ground_state": {"method": "r²SCAN+rVV10", "program": "dft", "energy_above_hull_meV_per_atom": 0, "magnetic_order": "none"}, "notes_on_the_results": {"notes": ["The undoped crystal's own electrons and holes change the coefficient by 10 μV/K or more up to 10¹⁹ per cm³ at 300 K, up to 10¹⁹ at 600 K and up to 10²⁰ at 900 K, and the second set's often at heavier doping and lower temperature too. Those values, of which some even have their sign reversed, hang on the gap, and on giving electrons and holes the same relaxation time. r²SCAN usually makes a gap too narrow. HSE06 gives these bands a gap of 0.32 eV.", "The bands have a gap of 0.05 eV, against a gap of 0.15 eV without spin–orbit coupling. A narrow gap or an overlap can change much with the method, and these results with it.", "Within 0.3 eV of their top, the valence bands have maxima at Γ (one valley, shared by 2 bands).", "The highest power factor is sought among the dopings of 10¹⁷ to 10²¹ per cm³ that give the coefficient the carriers' own sign, and leave the Fermi level within 0.5 eV of the gap. At 300, 600 and 900 K it is still rising at one of those limits. At 300 and 600 K its coefficient is under 100 μV/K in size, so the carriers' own conduction of heat would leave a poor thermoelectric.", "The remaining notes are on the crystal's structure and ground state.", "In r²SCAN+rVV10, a gap as narrow as this crystal's is often half the real one, or less."]}, "run_times": {"this_property": ["r²SCAN single point, 2 runs (2 atoms): 3 s (6×6×6 k-mesh) and 4 s (9×9×9 k-mesh) on 4 vCPUs (Intel Xeon).", "r²SCAN single point with band energies, 3 runs (2 atoms, 7×7×7 k-mesh): from 3 s (bands at 2 k-points) to 7 s (bands at 83 k-points) on 4 vCPUs (Intel Xeon), summing to 14 s.", "r²SCAN+SOC single point with band energies, 4 runs (2 atoms, 7×7×7 k-mesh): from 7 s (bands at 26 k-points) to 9 s (bands at 52 k-points) on 4 vCPUs, summing to 32 s.", "BoltzTraP2, band interpolation and Boltzmann transport (2 atoms, 8 bands, 87 irreducible k-points): 14 s on 4 vCPUs (AMD EPYC).", "BoltzTraP2, band interpolation and search for valleys (2 atoms, 8 bands, 87 irreducible k-points): 21 s on 4 vCPUs (AMD EPYC).", "Together these used 5.9 vCPU-minutes."]}}